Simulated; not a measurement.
{"formula": "Ag7Se3F", "space_group": "Cm", "property": "band gap", "method": {"name": "HSE06, without phonons or spin–orbit coupling", "program": "dft", "known_error": "In our tests HSE06 closed several narrow gaps, of up to 0.3 eV, and an optical one of 0.75 eV. A zero can also be false where the real crystal has a lower symmetry."}, "notes": ["The calculation keeps the crystal's symmetry, so it could miss a gap that needs orbitals or charges to order, or atoms to pair."], "caution": "The crystal's structure or ground state is in some doubt; see the notes after the results.", "structure": {"cell": {"a": 9.15, "b": 9.81, "c": 5.438, "beta": 118.72}, "sites": [["Ag", "2a", 0, 0, 0], ["Ag", "2a", 0.3341, 0, 0.5998], ["Ag", "2a", 0.6303, 0, 0.3802], ["Ag", "4b", -0.0933, 0.2071, 0.5955], ["Ag", "4b", 0.2598, 0.234, -0.0317], ["Se", "2a", 0.659, 0, 0.904], ["Se", "4b", 0.0989, 0.2085, 0.3644], ["F", "2a", 0.3144, 0, 1.0744]], "relaxed_in": "r²SCAN", "starting_structure": "a calculated one from the Alexandria database"}, "values": {"band_gap_eV": 0.0}, "ground_state": {"method": "r²SCAN", "program": "dft", "energy_above_hull_meV_per_atom": 66, "band_gap_eV": 0.0, "magnetic_order": "none"}, "notes_on_the_results": {"notes": ["The remaining notes are on the crystal's structure and ground state.", "The crystal's relaxation moved far from the starting structure.", "Started from a learned potential's guess instead, DFT relaxes the crystal into another form, with space group Cm and 20.46 Å³ per atom, which is 23 meV per atom lower, and which the energy above the hull doesn't count."]}, "run_times": {"this_property": ["HSE06 single point with band energies (11 atoms, 75 k-points, bands at 2 k-points): 60 s on 16 vCPUs (AMD EPYC).", "HSE06 single point (11 atoms, 75 k-points): 40 s on 16 vCPUs (AMD EPYC).", "Together these used 27 vCPU-minutes."]}}